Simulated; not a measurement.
{"step": "WO2Cl2* → WOCl2* + O*", "covered_by": "CH3*, 6 in the cell, or 4.8 a nm²", "face": "tetragonal WSi₂(112)", "about": "Part of a network of reactions for the thermal atomic layer deposition of WSi2 on itself. The slab was cut from the crystal at rev-vdW-DF2's lattice (a = 3.226, c = 7.858 Å), and is 8.4 Å thick, with its lowest 57% of atoms held and Si outermost. In rev-vdW-DF2 it had the lowest surface energy of 19 endings of 9 low-index faces that aren't polar, each in its smallest cell, at chemical potentials midway between those of the film's equilibria with its two neighbouring solids. In rev-vdW-DF2's tests of this slab with Cl, CO and an adatom, a finer k-mesh than the energies' moved an energy of adsorption by up to 0.005 eV (0.3%), a wider cell (where the site was the same) by 0.04 eV (2.4%), and more held layers by 0.09 eV (5.5%), where the percentages are of those energies' mean size. Its outer atoms shift off their symmetric places, in patterns that lie within 0.02 eV a cell of one another. The film is taken to be this form of the crystal, though it may grow in another, or be amorphous.", "method": "Plane-wave PAW DFT in our DFT code. rev-vdW-DF2 made the structures and vibrations, from starts that learned potentials proposed, and r²SCAN+rVV10, optB88-vdW and RPBE are single points on those structures. optB88-vdW is close kin to rev-vdW-DF2, so their agreement shows little. RPBE has no dispersion, so it binds large fragments too weakly, to the slab and to each other. A star marks what is adsorbed. Energies are electronic, with no zero-point energy unless they say so. PET-MAD ran with D3 dispersion. The slab is W24Si60, with its lowest 48 atoms held, in a cell of 1.24 nm² by 25 Å, with a dipole correction. Its k-mesh is 2×2 shifted for structures and 3×3 for energies, which are extrapolated from a Gaussian smearing of 0.2 eV. Each energy had a search for lower electronic states. rev-vdW-DF2's also tested for a magnet, and the other methods have spin only where it found one. In a bond or a structure the slab's atoms are marked (s) and the layer's (l), and z is from the slab's highest atom under the layer alone. Atoms count as bonded within 1.22 times the sum of their covalent radii plus 0.1 Å, and hollows of different stacking aren't told apart. Wavenumbers are with the slab held still, so by the reduced mass the stretch of a bond to one of its atoms is too low, by up to about half where that atom is much the lighter. The layer is held still too, so the stretch of a heavy atom's bond to one of its light atoms can be several times too low. The layer's copies are spectators, and whatever the equation names is added to them. Every structure has that same count, which stay whole on the slab but are arranged anew, and its energy is taken against the layer alone, as its own search arranged it, which needn't be the lowest way. What is added can squeeze the spectators into the rest of a small cell, which can cost more than on a wide face at this coverage. Only a metal atom that is added, bare or in a complex, may bond to spectators, and not if one of its ligands is their like. Any other bond to one counts as another species, and so as another step. Whether such a layer would form, or last at a process's temperature, isn't tested here. Each reactant and product is at its lowest found, in a cell of its own with the whole layer. But WO2Cl2* was sought by landing the free molecule, so a lower form may lie behind a barrier. A path may pass through such a form, and the values still count from the given one.", "the_layer_alone_in_rev-vdW-DF2": {"copies_by_their_bonds": {"C to 1 Si": 6}}, "search": "The learned potential PET-MAD began 18 scans and 40 guesses with the bonds half made, tried tops in 80 further arrangements of the spectators, and refined the lowest. DFT tried 2 of its lowest paths, and a lower one may exist. Moves between sites, of the spectators too, are taken to be faster than the step.", "known_errors": ["Against 15 barriers of small molecules on Ru, Rh, Ir and NiAl, derived from measurements (three are those of functionals that match molecular beams, one of them RPBE), the mean absolute error was 0.41 eV (46% of the mean size) in rev-vdW-DF2, 0.50 (55%) in r²SCAN+rVV10, 0.35 (39%) in optB88-vdW and 0.16 (18%) in RPBE. On average rev-vdW-DF2 put the 7 from the gas 0.56 eV (77%) too low, the 5 splittings on the surface 0.29 eV (31%) too low and the 3 recombinations 0.28 eV (22%) too high. In rev-vdW-DF2, 29 differences between them of over 0.2 eV (0.87 on average) were 58% off, and 86% had the right sign. So rev-vdW-DF2 missed our pass mark (0.2 eV and 25%, with differences under 50% off and 85% right in sign). RPBE met it. Trends between faces are barely tested. No measured case had a halogen, a precursor or a large ligand, or was on Mo or a silicide.", "In all 26 whole reactions that were checked against tabulated enthalpies (of metal halides, carbonyls and RuO₄), all four methods put the way from the gaseous precursor to the film too far uphill, by a mean 1.6 to 1.9 eV a molecule (47% to 57% of the mean size). Their spread doesn't show this error, and how it's shared among the steps is unknown.", "That check is of clean faces. Among spectators only two values were checked, water's binding among O on Ru and CO's barrier to burning among O on Rh (with 0.44 of a layer, against the measured 0.5), and the mean absolute error was 0.18 eV (20% of the mean size) in rev-vdW-DF2, 0.33 (37%) in r²SCAN+rVV10, 0.18 (21%) in optB88-vdW and 0.27 (30%) in RPBE. These are too few for a pass.", "A lower arrangement may exist. A fragment that is no step's reactant has seldom had such a start.", "Of 161 random states and tops on covered faces, a search twice as long from another seed found one lower by over 0.1 eV for 29 (18%), by 1.12 eV at most, and only a higher one for 25. It found one for 1 of the 2 that had none.", "In 14 random cases with no spin in the narrower cells, VASP's r²SCAN+rVV10 gave the saddles' heights over their two ends within 0.008 eV of this program's on average (1.0% of their mean size), and 0.04 eV at worst."], "outcome": "The top is a saddle that was converged on DFT's forces, with a negative curvature along its mode. DFT relaxations from its two sides gave the structures before and after it. Those could stop at 0.05 eV/Å, so either may be a shelf and no true minimum.", "top_above_the_reactants_eV": {"covered": {"rev-vdW-DF2": 0.2, "r²SCAN+rVV10": 0.27, "optB88-vdW": 0.12, "RPBE": 0.05, "range": "0.22 eV, 138% of their mean size (0.15 eV without RPBE)"}, "clean": {"rev-vdW-DF2": 1.09, "r²SCAN+rVV10": 1.17, "optB88-vdW": 1.03, "RPBE": 1.17}}, "top_above_the_free_molecule_eV": {"covered": {"rev-vdW-DF2": -0.94, "r²SCAN+rVV10": -1.18, "optB88-vdW": -1.15, "RPBE": 1.41, "range": "2.59 eV, 221% of their mean size (0.24 eV without RPBE)", "signs": "differ, but only by RPBE's"}, "clean": {"rev-vdW-DF2": -1.85, "r²SCAN+rVV10": -2.16, "optB88-vdW": -1.95, "RPBE": -0.28}}, "rise_of_the_top_from_the_clean_face_eV": {"rev-vdW-DF2": 0.91, "r²SCAN+rVV10": 0.98, "optB88-vdW": 0.8, "RPBE": 1.68, "range": "0.88 eV, 81% of their mean size (0.18 eV without RPBE)", "signs": "agree"}, "entrance": {"about": "A rough estimate of what it costs to get through the layer. PET-MAD pressed the molecule through the layer onto the slab and lifted it off in several ways, and DFT relaxed only the highest point of the lowest one or two, with the height of its centre held and springs that keep its bonds from stretching far, which can raise it. A point whose layer then moved by over 0.8 Å is passed over, so the easiest way in may be lower. It lay 3.0 Å from the slab. That is no saddle, it includes any rearranging of the layer, and the factor has no entropy. The layer moved by up to 0.7 Å in that relaxation, so a point further in may lie higher.", "above_the_free_molecule_eV": {"rev-vdW-DF2": 0.41, "r²SCAN+rVV10": 0.37, "optB88-vdW": 0.22, "RPBE": 1.95, "range": "1.73 eV, 235% of their mean size (0.19 eV without RPBE)", "signs": "agree"}, "°C": [200, 300, 400], "log10_Boltzmann_factor": {"rev-vdW-DF2": [-4.4, -3.6, -3.1], "r²SCAN+rVV10": [-4.0, -3.3, -2.8], "optB88-vdW": [-2.3, -1.9, -1.6], "RPBE": [-20.7, -17.1, -14.6], "range": [18.4, 15.2, 13.0], "range_without_RPBE": [2.1, 1.7, 1.5]}}, "rates": {"about": "By transition-state theory, at kT/h over the highest in free energy of the top and the two sides, with no tunnelling, diffusion or count of equivalent paths. Where two fragments meet, a constant is per site, and is to be multiplied by both coverages. The adsorbate's atoms vibrate harmonically on a rigid slab, with imaginary modes and those under 50 cm⁻¹ raised to that, which understates the entropy of what is loosely bound. They leave out the layer's own vibrations and the entropy of its arrangements. The products apart have no energy here, so no rise to them is counted.", "°C": [200, 300, 400], "forward": {"rev-vdW-DF2_zero_point_change_to_the_top_eV": 0.0, "rev-vdW-DF2_prefactor_over_the_top_at_300_°C_per_s": "1.9e+12", "log10_rate_constant_per_s": {"rev-vdW-DF2": [10.2, 10.5, 10.8], "r²SCAN+rVV10": [9.4, 9.9, 10.3], "optB88-vdW": [11.1, 11.3, 11.4], "RPBE": [11.7, 11.8, 11.9], "range": [2.3, 1.9, 1.6], "range_without_RPBE": [1.7, 1.4, 1.1]}}, "from_the_gas": {"about": "Of an ideal gas that is trapped at every collision, and then either leaves or takes this step, on 15 sites a nm². It assumes a free way to where the path begins, which may be a ready hole in the layer, so the real chance may be orders of magnitude lower, as by the entrance's factor.", "collisions_per_site_and_s_at_10_Pa": [4800.0, 4300.0, 4000.0], "log10_chance_per_collision_if_the_way_in_is_free": {"rev-vdW-DF2": [0.0, 0.0, -0.1], "r²SCAN+rVV10": [0.0, 0.0, 0.0], "optB88-vdW": [0.0, 0.0, 0.0], "RPBE": [-21.8, -19.0, -17.1], "range": [21.8, 19.0, 17.1], "range_without_RPBE": [0.0, 0.0, 0.1]}}}, "in_rev-vdW-DF2": {"apart": {"WO2Cl2*": "W to 2 Si and 1 W; O to 1 Si (×2)"}, "along_the_path": {"before": {"eV_against_the_top_on_the_structures_mesh": -0.01, "parting_W1–O5_Å": 2.35, "bonded": "W to 3 Si and 1 W; O to 1 Si; O to 2 Si"}, "top": {"eV_against_the_top_on_the_structures_mesh": 0.0, "parting_W1–O5_Å": 2.54, "bonded": "W to 3 Si and 1 W; O to 1 Si; O to 2 Si"}, "after": {"eV_against_the_top_on_the_structures_mesh": -0.22, "parting_W1–O5_Å": 3.32, "bonded": "W to 2 Si and 1 W; O to 1 Si; O to 2 Si"}}, "at_the_top": {"bonds_to_the_slab_Å": {"W1–W(s)": [2.56], "W1–Si(s)": [2.66, 2.75, 3.11], "O4–Si(s)": [1.68], "O5–Si(s)": [1.7, 1.73]}, "own_bonds_Å": {"W1–Cl2": 2.32, "W1–Cl3": 2.3, "W1–O4": 1.9}, "bader_charge_e": -2.48, "bader_charges_e": {"W1": 1.45, "Cl2": -0.52, "Cl3": -0.51, "O4": -1.3, "O5": -1.59}, "work_function_eV": {"the_layer_alone": 4.12, "with_it": 4.7}, "wavenumbers_cm-1": "27 89 99 110 121 145 148 173 286 330 351 468 562 626 682", "to_the_nearest_spectators_Å": ["O4–H(l) 2.15", "Cl3–H(l) 2.56", "Cl3–H(l) 2.82"], "structure_Å": "W1 0.00 0.00 1.21; Cl2 0.51 -1.65 2.75; Cl3 -1.96 0.58 2.28; O4 1.19 1.42 1.62; O5 2.43 -0.47 0.63; W(s) -0.34 -0.71 -1.23; Si(s) -1.18 1.74 -0.56; Si(s) 1.97 -1.66 -0.53; Si(s) 2.19 1.19 0.30; H(l) 1.64 3.48 2.06; H(l) -2.46 -1.91 2.56; H(l) -4.75 0.17 2.32"}}, "notes": ["In RPBE the reactant lies above the free molecule at this structure, so barriers and rates from that state mean little there."], "doubts": ["Some of these results are doubtful; see the notes after them."], "notes_on_the_results": {"doubts": ["WO2Cl2*, with the layer, moves an atom of the slab by about 1.64 Å, so it doesn't simply lie on the face as that was cut.", "On PET-MAD 13 of 112 starts of WO2Cl2* on the clean face broke up, so it may split as it lands. Its state is only the lowest that stayed whole.", "On a rigid slab the saddle has no imaginary mode, so its lowest one is left out of the rates.", "The top, with the layer, moves an atom of the slab by about 0.92 Å, so it doesn't simply lie on the face as that was cut."]}, "run_times": ["a search for a fragment's layers with the learned potential PET-MAD (156 atoms): 7,983 s on 16 vCPUs (AMD EPYC).", "anneals by molecular dynamics, and relaxations with a learned potential, and not DFT (108 atoms): 103 s on one shared H100.", "relaxations with a learned potential, and not DFT (108 atoms): 1 s on one shared H100.", "rev-vdW-DF2 relaxation of a slab in our DFT code, 2 runs (108 atoms): 119 to 223 s each on 16 vCPUs (AMD EPYC, Intel Xeon).", "rev-vdW-DF2 single point on a slab in our DFT code, with a search for lower electronic states, 3 runs (108 to 113 atoms): 27 to 452 s each on 16 vCPUs (AMD EPYC, Intel Xeon).", "a search for a fragment's poses with the learned potential PET-MAD (89 atoms): 1,208 s on 16 vCPUs (AMD EPYC).", "a search for a step's saddles with the learned potential PET-MAD, 2 runs (89 to 113 atoms): 738 to 2,262 s each on 16 vCPUs (AMD EPYC).", "a search for a fragment's poses among spectators with the learned potential PET-MAD (113 atoms): 1,753 s on 16 vCPUs (Intel Xeon).", "rev-vdW-DF2 search for a saddle and its ends in our DFT code, with the learned potential PET-MAD choosing the steps (113 atoms): 605 s on 16 vCPUs (AMD EPYC).", "r²SCAN+rVV10 single point on a slab in our DFT code, with a search for lower electronic states, 2 runs (108 to 113 atoms): 169 to 284 s each on 16 vCPUs (AMD EPYC, Intel Xeon).", "optB88-vdW single point on a slab in our DFT code, with a search for lower electronic states, 2 runs (108 to 113 atoms): 40 to 63 s each on 16 vCPUs (AMD EPYC).", "RPBE single point on a slab in our DFT code, with a search for lower electronic states, 2 runs (108 to 113 atoms): 45 to 50 s each on 16 vCPUs (AMD EPYC, Intel Xeon).", "rev-vdW-DF2 force constants of an adsorbate by finite differences in our DFT code (113 atoms): 530 s on 16 vCPUs (Intel Xeon)."]}